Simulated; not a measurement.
{"formula": "Sr4Pd3Zn", "space_group": "Pmm2", "property": "orbital make-up of the electronic states", "method": {"name": "r²SCAN, with Löwdin's projections of the states", "program": "our DFT code", "known_error": "In our tests on 61 crystals, our DFT code and VASP agreed within 0.05 eV on a centre and 1 point on a share nine times in ten, but another choice of orbitals often changes a share by 10 to 60% of itself, and typically moves a centre by 0.1 eV, or by 0.3 for an early metal's d and 0.7 for a metal's p."}, "notes": ["Our DFT code projects the states on free atoms' orbitals, made orthogonal by Löwdin's method, and our own script averages over energy, so counts and shares are approximate.", "A shell's centre is the mean energy of the middle 80% of its filled states, over all its element's atoms, and its marks are the means around their 10% and 90% points. Its count includes its share of the bonds, so a formally empty shell has one too.", "In our tests against measurement (in arXiv:1505.05245 and arXiv:2007.11150), r²SCAN put the d states of Zn and Cd 1.6 to 3.2 eV too high.", "Energies are from the Fermi level, and states are counted down to −12 eV, or −17 for Zn 3d. A shell may have gaps between its marks, so its centre is a mean and needn't be a level. Weight in a distant band can pull a mark far out, and the centre too.", "Densities of states are of both spins, and are converged to about 5%, except beside narrow peaks and in dips. Those at the Fermi level are averaged over about 0.1 eV, so beside a steep edge they take in its tail.", "The empty d shell of Sr is projected on for the shares, and not for the counts.", "The d shell of Sr is wide enough to take in part of the neighbours' states, so its weight at the Fermi level can be too high."], "caution": "Some of these results are doubtful; see the notes after them.", "values": {"filled_shells": {"Pd 4d": {"electrons_per_atom": 9.7, "centre_eV": -2.65, "lower_mark_eV": -3.2, "upper_mark_eV": -1.7}, "Zn 3d": {"electrons_per_atom": 10.0, "centre_eV": -7.45, "lower_mark_eV": -7.5, "upper_mark_eV": -7.4}}, "states_at_the_fermi_level_per_eV_per_atom": 0.52, "mean_states_per_eV_per_atom_in_ranges_from_the_fermi_level": {"−1.5 to 0 eV": 0.47, "−0.3 to 0 eV": 0.51, "0 to 0.3 eV": 0.45, "0 to 1.5 eV": 0.64}, "shares_at_the_fermi_level_percent": {"Sr 4d": 49, "Pd 4d": 8, "the rest": 43}, "states_at_the_fermi_level_per_eV_per_atom_of_its_element": {"Sr 4d": 0.5, "Pd 4d": 0.11, "Zn 3d": 0.005}}, "structure": {"cell": {"a": 4.344, "b": 4.513, "c": 11.562}, "sites": [["Sr", "1a", 0, 0, 0], ["Sr", "1b", 0, 0.5, 0.2945], ["Sr", "1c", 0.5, 0, 0.5097], ["Sr", "1d", 0.5, 0.5, 0.7736], ["Pd", "1a", 0, 0, 0.7157], ["Pd", "1b", 0, 0.5, 0.5707], ["Pd", "1c", 0.5, 0, 0.1977], ["Zn", "1d", 0.5, 0.5, 0.0903]], "relaxed_in": "r²SCAN", "starting_structure": "a calculated one from the Alexandria database"}, "ground_state": {"method": "r²SCAN", "program": "our DFT code", "energy_above_hull_meV_per_atom": 21, "magnetic_order": "none"}, "notes_on_the_results": {"notes": ["Within 1.5 eV of the Fermi level the density of states, per eV and atom and averaged over about 0.1 eV, is highest (1.09) at the lower end of that range. Within 1.5 eV of the Fermi level it is lowest (0.18) at −0.60 eV.", "The rest of the states lies in shells that aren't named, such as most elements' outer s, or in no orbital, as between the atoms. At the Fermi level it is so large that the named shells are a poor description. Most metals' empty p shells aren't projected on, so their neighbours' counts and shares take in part of that weight."]}, "run_times": {"this_property": ["Our DFT code, r²SCAN single point with density of states, 2 runs (8 atoms, 192 k-points, 1,350-point k-mesh for the density of states): 47 to 52 s each on 16 vCPUs (AMD EPYC).", "Of these, the runs added for the analysis of the shells (methods run: r²SCAN) used 13 vCPU-minutes.", "Of these, the runs added for the analysis of the Fermi level (methods run: r²SCAN) used 14 vCPU-minutes.", "A calculation may also rest on runs that weren't added for it."]}}